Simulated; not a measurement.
{"step": "H in the O vacancy → the vacancy + H on a nearby anion, in a cell of charge +1", "site": "a vacancy of O", "place": "1.1 Å into the amorphous HfO₂ from interface 1, monolayer WS₂ under amorphous HfO₂", "stack": "amorphous HfO₂ on monolayer WS₂", "series": ["the reactions of one O vacancy (at O160, a vacancy of O) in a stack of amorphous HfO₂ on monolayer WS₂, by the reagent", "the step H in the O vacancy → the vacancy + H on a nearby anion, in a cell of charge +1, at the O vacancy of amorphous HfO₂ in a stack of amorphous HfO₂ on monolayer WS₂, by its depth at interface 1, monolayer WS₂ under amorphous HfO₂", "H in the O vacancy → the vacancy + H on a nearby anion, in a cell of charge +1, at the vacancy that O160 leaves in a stack of amorphous HfO₂ on monolayer MoS₂, and in stacks of the same bonding, by the sheet's metal"], "model": "The clean cell has 198 atoms and is 12.7 × 11.0 Å in the plane. It repeats 6 Å of monolayer WS₂ and 13 Å of amorphous HfO₂, with no vacuum. The periodic stack alternates unstrained monolayer WS₂ with amorphous HfO₂, whose outermost O atoms are 11 Å apart, across van der Waals gaps. One S atom has a weak bond of 2.9 Å to an exposed Hf. The oxide's faces have 2.9 hydroxyl groups per nm². The oxide was melted and quenched alone, between flat walls, on the learned potential NEP89, and then annealed on the learned potential PET-MAD, while a restraint kept the film from polarising along the normal. This one was chosen from 8 that r²SCAN+rVV10 relaxed, by their energies, gaps, built-in fields and odd coordinations. It was made with Mo, of which W then replaced all. r²SCAN+rVV10 aged it by keeping whichever of 294 local disturbances lowered it without ordering the glass further, and relaxed its atoms and its period. It is one model of many possible local structures.", "method": "Plane-wave PAW DFT in our DFT code, with waves that fade out about a cutoff of 510 eV and end at 561, the one k-point (¼, ¼, ¼) and 0.01 eV of Gaussian smearing. A model of springs sketched routes for this step, with its possible partners and the sides from which they meet. A learned potential followed those, and proposed 4 routes. The meta-GGA r²SCAN took a single point at each one's top, and relaxed the ends of the lowest 3, with all atoms free in a fixed lattice. It ran a climbing-image nudged elastic band of five inner images on 1 of them. The screened hybrid HSE06 then relaxed that route's ends and band again. The values in the double range-separated hybrid HISS are single points on HSE06's structures. In this stack r²SCAN has rVV10 and HSE06 has D3(BJ), and the others have no dispersion. A charge's periodic images are removed by this study's own solution of Komsa and Pasquarello's model for layered dielectrics. A band edge is the bulk's in the same functional, lined up by the potential in its layer. In the model that corrects for periodic images, the sheet has its bulk crystal's permittivities over one layer's spacing, and a further 0.6 Å of vacuum, with smoothed edges, parts it from the insulator on each side. That width was fitted to the far atoms' potentials in 58 charged states of such stacks with glasses, and in five with h-BN. Every functional's start, top and end were solved with a search for lower electronic states. This is one step at one site of one model, and another mechanism can be lower. The energies have no vibrations, tunnelling or temperature.", "known_errors": "Against 10 measured activation energies of H₂'s reaction with dangling bonds and of the H's loss, with zero-point terms, HSE06 was 0.35 eV off on average (16% of their size). That missed our marks, but beat predicting no change between like cases. The others' mean misses were: HISS 0.36 eV (17%), r²SCAN 0.39 eV (18%). At the Si and Ge of a channel, its barriers counted from H₂ in the gas were on average 0.33 eV too low (21%), and its energies to free an H atom 0.48 eV too high (18%). Some of the measured barriers count from H₂ dissolved in the oxide, which could move that first error by 0.1 eV (6%) either way. Those are all in Si, SiGe, SiC or SiO₂, and no other material's, passivant's or step's energy was checked. In 162 cases drawn at random, a wider search from another seed found a top over 0.1 eV lower in r²SCAN for 11, by up to 1.05 eV (65% of its barrier). In 124 cases, VASP's r²SCAN barrier on the same structures differed by 0.01 eV on average (0.9%).", "notes": ["The two paths differ in whether Hf52–O143 changes, so some of the functionals' spread may come from that.", "In HISS and r²SCAN the end is lower with more unpaired spins than the path had, and has that state's energy, without a relaxation of its own."], "conventions": "The reaction energy is the end's less the start's. Each is this route's own local minimum, with the reactants or the products side by side, and their lowest form can lie well under it. Atoms keep their numbers in the clean stack, but for added ones and the site's own H, which follow those, and z runs across the layers. Each near atom is given in one periodic image, so a bond may cross the cell's edge. An IAO charge is an atom's charge in our DFT code's intrinsic atomic orbitals. This thin cell's gap is wider than the bulk's, so it can hold a carrier on atoms that it would leave in a thick layer.", "bonds_in_HSE06": {"broken": ["Hf69–H199", "Hf75–H199"], "formed": ["Hf52–O143", "O95–H199"]}, "barrier_eV": {"HSE06": 2.9, "HISS": 3.1, "r²SCAN": 2.84}, "reverse_barrier_eV": {"HSE06": 0.65, "HISS": 0.69, "r²SCAN": 0.7}, "reaction_energy_eV": {"HSE06": 2.25, "HISS": 2.41, "r²SCAN": 2.14}, "agreement_of_the_functionals": {"spread_of_the_barrier": "0.26 eV, or 9% of HSE06's barrier", "all_give_the_reaction_energy_one_sign": true}, "paths": {"HSE06": {"distance_along_it_angstrom": [0.0, 0.3, 1.17, 1.75, 2.46, 3.32, 4.05], "uncorrected_energy_eV": [0.0, 0.0, 0.33, 1.41, 2.9, 2.4, 2.25], "lengths_angstrom": {"Hf52–O143": [2.88, 2.89, 2.87, 2.85, 2.79, 2.7, 2.46], "Hf69–H199": [2.0, 2.0, 1.98, 1.98, 2.23, 2.49, 2.72], "Hf75–H199": [2.06, 2.06, 2.02, 2.01, 2.26, 3.0, 3.43], "O95–H199": [2.57, 2.56, 2.22, 1.77, 1.04, 0.97, 0.97]}}, "r²SCAN": {"distance_along_it_angstrom": [0.0, 0.61, 1.3, 2.01, 2.63, 3.43, 4.12], "uncorrected_energy_eV": [0.0, 0.01, 0.31, 1.68, 2.84, 2.31, 2.16], "lengths_angstrom": {"Hf69–H199": [2.0, 1.99, 1.98, 2.01, 2.24, 2.49, 2.7], "Hf75–H199": [2.06, 2.06, 2.01, 2.02, 2.3, 2.98, 3.38], "O95–H199": [2.55, 2.55, 2.23, 1.67, 1.04, 0.97, 0.98]}}}, "hydrogen's_vibrations_in_r²SCAN": {"moving_atoms_with_all_others_held": ["H199"], "harmonic_modes_per_cm": {"start": [747, 1174, 1336], "top": ["372i", 1011, 2175], "end": [771, 797, 3407]}, "zero_point_energy_to_add_eV": {"barrier": {"H": -0.004, "D": -0.003}, "reverse_barrier": {"H": -0.111, "D": -0.078}, "reaction_energy": {"H": 0.107, "D": 0.075}}}, "rates": {"about": "Estimates as (kT/h) exp(−barrier/kT), with any zero-point term above, and with no entropy or tunnelling. They are for atoms that already lie as at that end, so the supply of a reactant isn't in them. A barrier under 0.15 eV has none, nor has a path with no top between its ends, or an end that is held or that lies over a dip. The isotope ratio is from the harmonic partition functions of the modes above. An error of 0.1 eV is a factor of 18 at 125 °C, and of 6 at 400 °C.", "forward at 125 °C": {"log10_per_second": {"HSE06": -23.7, "HISS": -26.3, "r²SCAN": -23.0}, "spread_in_decades": 3.3, "rate_over_that_with_D_for_every_moving_H": 1.1}, "forward at 400 °C": {"log10_per_second": {"HSE06": -8.5, "HISS": -10.0, "r²SCAN": -8.1}, "spread_in_decades": 1.9, "rate_over_that_with_D_for_every_moving_H": 1.2}, "reverse at 125 °C": {"log10_per_second": {"HSE06": 6.1, "HISS": 5.6, "r²SCAN": 5.5}, "spread_in_decades": 0.6, "rate_over_that_with_D_for_every_moving_H": 2.9}, "reverse at 400 °C": {"log10_per_second": {"HSE06": 9.1, "HISS": 8.8, "r²SCAN": 8.7}, "spread_in_decades": 0.4, "rate_over_that_with_D_for_every_moving_H": 2.1}}, "electrons_in_HSE06": {"gap of monolayer WS₂, eV": 2.07, "start": {"iao_charges": {"H199": -0.33, "Hf69": 1.52, "Hf75": 1.42, "O95": -0.83}}, "top": {"iao_charges": {"H199": 0.21, "Hf69": 1.28, "Hf75": 1.19, "O95": -0.79}, "localised orbitals over the valence edge of monolayer WS₂": [{"eV": 1.61, "spin": "both", "filling": 1.0, "largest_shares": {"H199": 0.26, "Hf69": 0.18, "Hf75": 0.18, "O95": 0.07}}]}, "end": {"iao_charges": {"H199": 0.38, "Hf69": 1.3, "Hf75": 1.15, "O95": -0.78}, "localised orbitals over the valence edge of monolayer WS₂": [{"eV": 1.95, "spin": "both", "filling": 1.0, "largest_shares": {"Hf75": 0.26, "Hf69": 0.24, "S2": 0.05, "O95": 0.04}}]}}, "ends_in_HSE06": {"start": [{"atom": "H199", "bonds_angstrom": {"Hf69": 2.0, "Hf75": 2.063}, "bond_angles_degrees": [103.7]}, {"atom": "Hf69", "bonds_angstrom": {"O129": 1.969, "H199": 2.0, "O190": 2.104, "O124": 2.114, "O178": 2.12, "O166": 2.237}}, {"atom": "Hf75", "bonds_angstrom": {"O128": 1.951, "O166": 1.978, "O143": 2.015, "H199": 2.063, "O139": 2.086, "O95": 2.239}}, {"atom": "O95", "bonds_angstrom": {"Hf52": 2.105, "Hf77": 2.132, "Hf75": 2.239}, "bond_angles_degrees": [94.6, 104.3, 118.0]}], "end": [{"atom": "H199", "bonds_angstrom": {"O95": 0.973}}, {"atom": "Hf69", "bonds_angstrom": {"O129": 1.997, "O190": 2.079, "O178": 2.134, "O124": 2.145, "O166": 2.248}}, {"atom": "Hf75", "bonds_angstrom": {"O128": 1.913, "O166": 1.966, "O139": 2.069, "O143": 2.159, "O95": 2.642}}, {"atom": "O95", "bonds_angstrom": {"H199": 0.973, "Hf52": 2.154, "Hf77": 2.308, "Hf75": 2.642}, "bond_angles_degrees": [84.1, 102.7, 106.9, 107.6, 109.2, 138.1]}]}, "near_atoms_in_HSE06_angstrom": {"start": {"H199": [-0.77, -0.54, -1.48], "O95": [-0.2, 0.59, 0.75], "Hf69": [-0.07, -2.05, -0.36], "Hf75": [-2.18, 0.35, -0.28], "Hf77": [0.44, 2.21, -0.48], "O124": [1.95, -1.44, -0.51], "O166": [-2.04, -1.46, 0.51], "O183": [2.14, 1.32, -0.98], "O139": [-1.56, 2.15, -1.15], "O129": [0.02, -2.42, 1.57], "Hf52": [-0.19, 1.39, 2.7], "O143": [-2.6, 1.72, 1.15], "O110": [2.78, -0.02, 1.76], "O168": [0.54, 2.94, 1.41], "Hf53": [3.42, 0.05, -0.1], "O108": [-1.35, -0.29, 3.31], "O128": [-3.74, -0.01, -1.38], "O190": [-1.26, -3.73, -0.79], "O159": [1.74, 1.67, 3.52], "S10": [-0.17, 1.55, -4.13], "Hf74": [-3.06, 3.29, -0.22], "S7": [1.41, -1.19, -4.13], "S2": [-1.77, -1.21, -4.14], "O132": [-4.72, 0.63, 1.82], "O99": [-4.81, 2.44, -0.42]}, "top, those over 0.1 Å from the start": {"H199": [0.0, 0.0, 0.0], "O95": [-0.07, 0.63, 0.83], "Hf69": [-0.14, -2.18, -0.44], "Hf75": [-2.21, 0.3, -0.4], "Hf77": [0.45, 2.26, -0.57], "O143": [-2.51, 1.64, 1.17], "O128": [-3.74, -0.08, -1.5], "O190": [-1.3, -3.84, -0.84]}, "end, those over 0.1 Å from the start": {"H199": [0.9, -0.03, 0.96], "O95": [0.07, 0.47, 0.87], "Hf69": [-0.12, -2.12, -0.45], "Hf75": [-2.21, 0.26, -0.44], "Hf77": [0.47, 2.22, -0.58], "Hf52": [-0.36, 1.48, 2.72], "O143": [-2.33, 1.58, 1.26], "O168": [0.44, 2.96, 1.33], "O128": [-3.77, -0.08, -1.5], "O159": [1.66, 1.76, 3.45], "O99": [-4.72, 2.32, -0.34]}}, "run_times": ["r²SCAN relaxation in our DFT code (198 atoms): 143 s on 16 vCPUs (AMD EPYC).", "r²SCAN single point with a search for lower states in our DFT code, 4 runs (198 atoms): 217 to 1,555 s each on 16 vCPUs (AMD EPYC, Intel Xeon).", "sketches of the reaction's routes from a model of springs: 3 s on 2 vCPUs (AMD EPYC).", "searches for saddles and their ends with a learned potential, and not DFT (198 atoms): 35 s on one shared H100.", "r²SCAN single point in our DFT code, 4 runs (198 atoms): 49 to 118 s each on 16 vCPUs (AMD EPYC, Intel Xeon).", "r²SCAN relaxation of a reaction's end in our DFT code, 6 runs (198 atoms): 153 to 398 s each on 16 vCPUs (AMD EPYC, Intel Xeon).", "r²SCAN elastic band in our DFT code (198 atoms): 1,118 s on 16 vCPUs (Intel Xeon).", "HSE06 relaxation in our DFT code (198 atoms): 1,190 s on 16 vCPUs (AMD EPYC).", "HSE06 single point with a search for lower states in our DFT code, 4 runs (198 atoms): 50 to 73 s each on one H200.", "HSE06 relaxation of a reaction's end in our DFT code, 2 runs (198 atoms): 22 s each on one H200.", "HSE06 elastic band in our DFT code (198 atoms): 129 s on one H200.", "HISS single point with a search for lower states in our DFT code, 3 runs (198 atoms): 75 to 164 s each on one H200.", "HISS single point with a search for lower states in our DFT code (198 atoms): 91 s on one H100.", "r²SCAN displacements of hydrogen in our DFT code, 3 runs (198 atoms): 184 to 388 s each on 16 vCPUs (AMD EPYC, Intel Xeon)."]}